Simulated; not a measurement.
{"material": "amorphous SiO₂/largely crystalline HfO₂ with an oxide layer of 50% Ba and 50% Dy", "family": "dipole layers between amorphous silica and largely crystalline hafnia", "design": {"dopant": "Dy", "codopant": "Ba", "share": 50}, "added_cations_1e14_per_cm2": {"Ba": 3.63, "Dy": 3.63}, "method": "Learned potentials made this structure. NEP89 quenched the two films, and PET-MAD relaxed them, and then, with every mass set to 25 u, melted the middle of the stack at 5000 K, held it at 3200 K for 4.5 ps, cooled it to 1400 K in 9 ps and then to 100 K, and relaxed it. r²SCAN in our DFT code at 500 eV (PAW, Γ point, dipole correction) then relaxed it for up to 12 steps, towards 0.12 eV/Å. Atoms tagged 0 stayed where the potentials put them, and those tagged 2 moved as one body. The undoped stacks' and crystalline oxides' values were calculated beforehand in our DFT code, with the same PAW files. A threshold shift is the vacuum step of a blank, which is the same stack with a layer of HfO₂, less this stack's. The learned potential is poor for open 4f shells, so it melted Y in place of Dy, and only the DFT relaxation tells the two apart. There Dy is trivalent, with its 4f electrons held in the core, so their levels are left out of the gap.", "check_against_measurements": "This method missed its check: for six elements, differences between mean shifts were 0.32 V off, where 0.25 was allowed and predicting no change gives 0.44. That supports a large change's direction, and not its size. The other quantities are unchecked. No measured shift was compared for Ba. Measured with Dy alone, in other stacks: about −0.25 V from a 1 nm cap, of which an unknown share reached the interface (Van Elshocht et al., Journal of Vacuum Science and Technology B 27, 209, 2009).", "limits": "There is no silicon channel, gate metal or fixed charge, and the layer was put at the interface by hand. The potentials have no explicit long-range electrostatics. PET-MAD's energies favour large dipoles more than r²SCAN's do, so it probably exaggerates differences between layers. The slab's free faces can set its gap. The melt's height is fixed by an assumed volume for each oxide, which the added thickness mostly repeats.", "note": "This is one small glass. Its step scatters from glass to glass by 0.6 to 1.2 V, depending on the layer, so only the mean of many is a prediction. A state's shares are as our DFT code divides it among the atoms, and another division would give other shares.", "caution": "Some of these results are doubtful; see the notes after them.", "zero_of_the_shifts": "The blank only adds HfO₂ to HfO₂, which should shift nothing, yet its vacuum step lies 0.26 ± 0.05 V from that of the stack with no layer, for an unknown cause. So the zero of these shifts is unsure by about that much, and those from the blank were mostly more negative than the measured ones.", "threshold_shift_of_all_cells_V": {"mean": -0.98, "standard_error": 0.08, "cells": 128, "mean_from_the_stack_with_no_layer": -0.715}, "r2SCAN": {"vacuum_step_hafnia_less_silica_eV": -0.619, "slab_gap_eV": 4.357, "highest_filled_state_shares": {"Si": 0.0, "O": 0.95, "Hf": 0.04, "Ba": 0.0, "Dy": 0.0}, "lowest_empty_state_shares": {"Si": 0.14, "O": 0.67, "Hf": 0.05, "Ba": 0.09, "Dy": 0.06}, "threshold_shift_V": -1.176, "largest_force_left_eV_per_angstrom": 0.051, "dopants": {"Ba": {"effective_coordination_number": 5.79, "oxygen_bond_angstrom": 2.823, "share_of_its_oxygens_on_Si": 0.48, "share_of_its_oxygens_on_Hf": 0.67}, "Dy": {"effective_coordination_number": 5.35, "oxygen_bond_angstrom": 2.262, "share_of_its_oxygens_on_Si": 0.33, "share_of_its_oxygens_on_Hf": 0.72}}, "Si_O_Si_bridges": 43, "oxygens_on_one_Si": 10, "O_O_bonds": 0}, "structure_from_the_learned_potentials": {"cell_angstrom": [10.5, 10.5, 29.0], "elements": "Si O O Si O O Si O O O O O O O O O O O Si Si O Si O O O O Si Si O O Si O O Si Si O Si O Si Si O O O O Si Si O O O O O O O Si Si O O O Si Si Si O O Si O O O Si O O O Si O O O O Hf O O O O Hf O O O O Hf O O O O O O Hf O Hf O O Hf O O O O Hf Hf Hf Hf Hf O Hf Hf Hf Hf O Hf Hf Hf O Hf O O O O Hf O Hf O O O O O O O O O O Hf O O Hf O Hf O O O O O Ba O Ba O Dy O O Dy O O Dy Dy Ba O Ba", "tags": "001001101000110110010000100110111011001001111000011011011100100101110101111211211112112222121222212212221121211121221122111221112212122211222112111111111111111111", "positions_angstrom": [[9.808, 4.388, 5.816], [6.827, 3.411, 7.61], [9.892, 6.502, 11.913], [0.954, 9.727, 6.263], [6.502, 7.398, 5.267], [4.985, 6.71, 9.675], [2.948, 4.462, 8.965], [2.878, 5.903, 8.172], [8.717, 7.485, 9.618], [0.759, 0.532, 5.278], [5.803, 4.938, 5.819], [9.678, 7.114, 7.271], [5.306, 5.852, 12.132], [2.322, 10.166, 10.988], [9.866, 4.404, 7.431], [3.128, 8.373, 9.114], [7.471, 1.642, 11.286], [4.779, 7.23, 7.104], [6.358, 0.833, 6.251], [8.961, 1.749, 10.535], [8.28, 4.0, 5.422], [10.03, 7.358, 5.708], [0.396, 3.266, 5.323], [7.738, 0.859, 7.15], [6.07, 4.267, 10.093], [0.888, 8.255, 5.582], [6.811, 3.658, 6.013], [10.101, 6.933, 10.369], [1.997, 2.227, 10.999], [4.859, 0.7, 6.968], [10.427, 4.137, 8.912], [3.129, 7.948, 11.788], [5.954, 1.699, 9.305], [3.263, 0.778, 7.402], [5.794, 3.245, 8.842], [3.452, 4.765, 10.521], [3.914, 7.117, 8.448], [10.159, 9.804, 7.285], [6.252, 9.206, 15.241], [6.037, 6.415, 6.463], [4.265, 3.652, 8.429], [1.062, 5.551, 13.849], [5.793, 8.698, 16.756], [1.521, 3.722, 8.827], [4.994, 5.37, 10.649], [0.844, 1.93, 6.128], [7.196, 6.24, 7.621], [6.655, 10.052, 5.27], [10.175, 5.834, 5.141], [1.538, 1.987, 13.534], [0.008, 5.582, 9.614], [2.39, 1.992, 6.691], [0.794, 8.051, 10.331], [3.038, 1.076, 10.58], [7.415, 8.677, 5.665], [10.002, 1.517, 11.777], [9.432, 3.12, 9.749], [3.236, 0.993, 8.991], [9.21, 0.554, 7.797], [8.287, 7.394, 8.04], [0.856, 2.409, 12.166], [6.299, 2.237, 5.407], [8.869, 8.301, 5.02], [2.324, 8.575, 10.546], [10.222, 1.77, 7.328], [6.027, 9.868, 11.022], [5.091, 8.517, 14.258], [6.014, 0.943, 10.758], [7.6, 8.695, 7.307], [9.049, 0.565, 9.413], [2.43, 9.941, 6.931], [10.28, 5.236, 12.915], [0.534, 3.715, 16.127], [10.229, 7.062, 15.844], [7.456, 0.431, 17.831], [6.225, 9.018, 23.968], [1.038, 1.263, 19.821], [8.332, 4.066, 16.321], [2.727, 9.021, 23.97], [2.984, 8.569, 16.568], [5.568, 3.164, 15.682], [1.1, 5.672, 15.897], [7.485, 8.395, 19.294], [4.471, 6.615, 21.966], [2.745, 5.392, 20.382], [5.219, 2.628, 18.345], [4.47, 2.617, 23.542], [9.723, 6.579, 23.927], [0.973, 9.34, 22.157], [2.723, 3.766, 23.98], [9.948, 7.664, 19.61], [6.221, 1.324, 23.913], [8.197, 6.003, 17.892], [2.724, 10.455, 22.437], [0.966, 1.369, 21.957], [6.225, 10.456, 22.44], [4.469, 1.365, 21.957], [2.281, 7.661, 19.262], [9.724, 10.459, 22.443], [9.725, 9.023, 23.975], [4.62, 8.436, 19.293], [4.474, 9.338, 22.151], [7.974, 1.368, 21.961], [4.475, 7.871, 23.547], [9.488, 4.213, 17.942], [6.179, 9.606, 18.627], [0.971, 2.617, 23.547], [1.108, 1.853, 16.652], [6.218, 3.766, 23.97], [2.882, 9.304, 18.41], [8.173, 6.634, 19.8], [0.898, 6.331, 19.798], [7.976, 7.872, 23.548], [6.189, 5.719, 20.227], [6.222, 5.206, 22.446], [2.722, 5.207, 22.453], [4.952, 1.549, 16.532], [4.358, 0.28, 18.18], [0.974, 7.873, 23.552], [9.721, 1.327, 23.918], [9.696, 5.154, 20.265], [2.748, 0.061, 20.293], [4.588, 5.928, 17.934], [9.723, 5.209, 22.454], [7.977, 6.617, 21.965], [4.48, 7.032, 16.283], [10.433, 2.373, 18.414], [6.112, 0.405, 20.269], [7.974, 4.091, 22.16], [7.977, 9.34, 22.155], [3.028, 1.556, 15.971], [2.724, 6.578, 23.923], [7.887, 3.503, 18.911], [2.719, 1.324, 23.908], [0.972, 4.093, 22.165], [6.226, 6.576, 23.918], [4.322, 6.528, 19.835], [10.495, 0.696, 15.653], [4.469, 4.088, 22.155], [7.972, 2.62, 23.547], [9.721, 3.768, 23.979], [4.251, 1.598, 19.808], [1.362, 0.182, 18.073], [0.969, 6.62, 21.969], [3.061, 5.849, 15.546], [4.479, 1.392, 11.348], [8.946, 4.937, 13.764], [2.118, 9.922, 14.314], [2.566, 2.565, 19.61], [8.368, 2.247, 14.615], [0.299, 3.936, 12.052], [5.229, 8.089, 12.088], [9.78, 0.346, 20.291], [0.687, 5.483, 17.977], [8.194, 6.308, 15.357], [7.704, 8.58, 14.974], [6.058, 6.005, 15.691], [6.327, 4.436, 17.486], [8.029, 1.537, 19.655], [3.646, 4.048, 13.782], [6.028, 0.334, 15.239], [9.549, 9.152, 17.447]]}, "structure_after_r2SCAN": {"cell_angstrom": [10.5, 10.5, 29.0], "elements": "Si O O Si O O Si O O O O O O O O O O O Si Si O Si O O O O Si Si O O Si O O Si Si O Si O Si Si O O O O Si Si O O O O O O O Si Si O O O Si Si Si O O Si O O O Si O O O Si O O O O Hf O O O O Hf O O O O Hf O O O O O O Hf O Hf O O Hf O O O O Hf Hf Hf Hf Hf O Hf Hf Hf Hf O Hf Hf Hf O Hf O O O O Hf O Hf O O O O O O O O O O Hf O O Hf O Hf O O O O O Ba O Ba O Dy O O Dy O O Dy Dy Ba O Ba", "tags": "001001101000110110010000100110111011001001111000011011011100100101110101111211211112112222121222212212221121211121221122111221112212122211222112111111111111111111", "positions_angstrom": [[9.808, 4.388, 5.816], [6.827, 3.411, 7.61], [9.849, 6.628, 11.834], [0.954, 9.727, 6.263], [6.502, 7.398, 5.267], [4.997, 6.704, 9.648], [2.952, 4.469, 8.977], [2.878, 5.903, 8.172], [8.71, 7.554, 9.595], [0.759, 0.532, 5.278], [5.803, 4.938, 5.819], [9.678, 7.114, 7.271], [5.358, 5.884, 12.103], [2.342, 10.175, 10.974], [9.866, 4.404, 7.431], [3.151, 8.404, 9.063], [7.465, 1.655, 11.258], [4.779, 7.23, 7.104], [6.358, 0.833, 6.251], [8.958, 1.773, 10.516], [8.28, 4.0, 5.422], [10.03, 7.358, 5.708], [0.396, 3.266, 5.323], [7.738, 0.859, 7.15], [6.085, 4.269, 10.087], [0.888, 8.255, 5.582], [6.811, 3.658, 6.013], [10.108, 7.007, 10.301], [1.999, 2.237, 10.974], [4.859, 0.7, 6.968], [10.421, 4.166, 8.917], [3.176, 7.925, 11.692], [5.95, 1.704, 9.28], [3.263, 0.778, 7.402], [5.795, 3.252, 8.84], [3.473, 4.777, 10.522], [3.914, 7.117, 8.448], [10.159, 9.804, 7.285], [6.064, 9.428, 14.922], [6.037, 6.415, 6.463], [4.265, 3.652, 8.429], [1.002, 5.657, 13.667], [5.737, 8.962, 16.478], [1.515, 3.748, 8.844], [5.017, 5.379, 10.638], [0.844, 1.93, 6.128], [7.196, 6.24, 7.621], [6.655, 10.052, 5.27], [10.175, 5.834, 5.141], [1.522, 2.237, 13.504], [-0.02, 5.633, 9.57], [2.39, 1.992, 6.691], [0.82, 8.097, 10.242], [3.044, 1.092, 10.567], [7.415, 8.677, 5.665], [10.012, 1.59, 11.752], [9.402, 3.139, 9.707], [3.238, 0.999, 8.982], [9.21, 0.554, 7.797], [8.287, 7.394, 8.04], [0.842, 2.532, 12.106], [6.299, 2.237, 5.407], [8.869, 8.301, 5.02], [2.351, 8.591, 10.497], [10.222, 1.77, 7.328], [6.026, 9.867, 10.928], [4.791, 8.705, 14.099], [6.017, 0.945, 10.726], [7.6, 8.695, 7.307], [9.056, 0.572, 9.412], [2.43, 9.941, 6.931], [10.222, 5.317, 12.763], [0.436, 3.977, 15.878], [10.049, 7.282, 15.557], [6.934, 0.922, 17.401], [6.014, 9.364, 23.663], [0.818, 1.548, 19.503], [8.211, 4.382, 16.098], [2.516, 9.367, 23.665], [2.88, 8.878, 16.321], [5.596, 3.373, 15.482], [0.964, 5.93, 15.679], [7.423, 8.822, 18.958], [4.261, 6.961, 21.66], [2.556, 5.686, 20.084], [5.076, 2.958, 18.154], [4.259, 2.963, 23.237], [9.512, 6.925, 23.622], [0.763, 9.686, 21.852], [2.513, 4.112, 23.674], [9.807, 7.99, 19.234], [6.01, 1.67, 23.608], [7.975, 6.335, 17.606], [2.513, 10.801, 22.131], [0.755, 1.715, 21.652], [6.015, 10.802, 22.135], [4.259, 1.711, 21.651], [2.145, 7.935, 18.964], [9.514, 10.805, 22.138], [9.514, 9.369, 23.669], [4.461, 8.738, 19.019], [4.264, 9.684, 21.846], [7.763, 1.714, 21.655], [4.264, 8.217, 23.241], [9.349, 4.493, 17.716], [5.971, 9.893, 18.364], [0.76, 2.963, 23.242], [1.018, 2.114, 16.327], [6.008, 4.112, 23.664], [2.7, 9.617, 18.155], [8.0, 7.007, 19.487], [0.726, 6.651, 19.517], [7.766, 8.218, 23.242], [6.017, 6.054, 19.929], [6.011, 5.552, 22.141], [2.511, 5.553, 22.147], [5.008, 1.766, 16.358], [4.164, 0.577, 17.934], [0.763, 8.219, 23.247], [9.511, 1.673, 23.612], [9.493, 5.513, 19.96], [2.525, 0.364, 19.998], [4.47, 6.221, 17.672], [9.513, 5.555, 22.148], [7.766, 6.963, 21.66], [4.351, 7.308, 16.022], [10.24, 2.64, 18.088], [5.919, 0.698, 19.984], [7.764, 4.437, 21.854], [7.767, 9.686, 21.849], [3.016, 1.847, 15.797], [2.513, 6.924, 23.618], [7.74, 3.821, 18.678], [2.509, 1.67, 23.602], [0.762, 4.439, 21.86], [6.016, 6.922, 23.612], [4.128, 6.828, 19.545], [10.325, 0.974, 15.399], [4.258, 4.434, 21.849], [7.761, 2.966, 23.242], [9.51, 4.114, 23.674], [4.035, 1.926, 19.522], [1.161, 0.438, 17.765], [0.759, 6.966, 21.664], [2.914, 6.137, 15.356], [4.486, 1.394, 11.328], [8.86, 5.015, 13.555], [2.274, 10.169, 14.105], [2.341, 2.843, 19.245], [8.22, 2.486, 14.418], [0.266, 4.036, 11.879], [5.276, 8.107, 12.046], [9.543, 0.675, 19.975], [0.534, 5.757, 17.723], [8.037, 6.471, 15.072], [7.425, 8.719, 14.454], [5.874, 6.226, 15.386], [6.19, 4.738, 17.279], [7.783, 1.838, 19.354], [3.608, 4.206, 13.787], [5.834, 0.54, 14.841], [9.388, 9.427, 17.065]]}, "notes_on_the_results": {"known_limit": "Where our DFT code holds a lanthanide's 4f shell in the core, it uses pslibrary's PAW files with an added f projector. That projector was set by agreement with VASP, so a repeat in VASP isn't wholly independent. "}, "run_times": ["melt and quench of 2 cells with the learned potential PET-MAD, 64 runs (162 atoms): 2,044 to 5,319 s each on 4 vCPUs (AMD EPYC, Intel Xeon).", "r²SCAN relaxation in our DFT code, 128 runs (162 atoms): 120 to 1,355 s each on 16 vCPUs (AMD EPYC, Intel Xeon).", "HSE06 single point in our DFT code, 4 runs (162 atoms): 487 to 841 s each on 16 vCPUs (AMD EPYC)."]}